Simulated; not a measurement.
{"formula": "Ag7SbSe6", "space_group": "R3", "property": "relaxed structure and formation energy", "method": {"name": "r²SCAN", "program": "dft", "known_error": "On compounds other than oxides and halides in our tests, it missed measured formation enthalpies by 0.06 eV per atom and volumes by 1.6% on average. Its competing phases and elements may have used any of our builds. Put on one zero, their energies agreed within 0.13 meV per atom in nine of ten, but about one magnetic run in fifty ended in another state."}, "notes": ["A learned potential took the relaxation's first steps, and DFT finished it. No distortion of lower symmetry was looked for, except any that an order of spins or orbitals brings, so the crystal may be unstable against one.", "The values with spin–orbit coupling rest on a further run, with no atom moved. All the others leave it out.", "The hull is built from a list of measured and predicted phases of these elements, in the same method. Most of those were relaxed by a learned potential and then loosely by DFT, which in a few left the potential's cell as it was.", "In our tests the cohesive energies of 22 transition metals missed by 0.4 eV per atom on average, and a compound carries its elements' errors in proportion.", "The states at the Fermi level are averaged over about 0.1 eV.", "A label such as Ag1 counts that element's sites, in the structure's order.", "The formation energy is relative to fcc Ag, rhombohedral Sb and trigonal Se.", "Our list of phases has no other structure of this formula, so none was compared.", "r²SCAN puts Cu's and Ag's filled d levels too high, so such a compound's gap is typically 0.6 to 1.1 eV too narrow, and can close."], "values": {"formation_energy_eV_per_atom": -0.1, "energy_above_hull_meV_per_atom": 57, "cohesive_energy_eV_per_atom": 2.8, "band_gap_eV": 0.0, "states_at_fermi_level_per_eV_per_atom": 0.07, "unenhanced_sommerfeld_coefficient_mJ_per_K2_per_mol_of_atoms": 0.16, "density_g_per_cm3": 7.1, "volume_Å3_per_atom": 22.57, "magnetic_order": "none", "formation_energy_with_spin_orbit_eV_per_atom": -0.097, "band_gap_with_spin_orbit_eV": 0.0, "states_at_fermi_level_with_spin_orbit_per_eV_per_atom": 0.07, "dimensions_of_bonding": 3, "is_polar": true, "nearest_neighbours_Å": {"Ag–Se": 2.66, "Sb–Se": 2.74}, "neighbours": {"Ag1": "6 Se (3 at 2.80 and 3 at 3.27 Å) and 3 Ag at 2.90 Å [AgSe₆ octahedron, uneven bonds, angles 78 to 101°]", "Ag2": "4 Se (1 at 2.66, 1 at 2.70 and 2 at 2.83 Å) and 4 Ag (1 at 2.88, 1 at 2.90 and 2 at 3.03 Å)", "Ag3": "4 Se at 2.69 to 2.85 Å and 3 Ag (1 at 2.88 and 2 at 2.99 Å) [AgSe₄, with angles of 88 to 140°]", "Sb": "6 Se at 2.74 Å [SbSe₆ octahedron]", "Se1": "5 Ag (4 at 2.66 to 2.83 and 1 at 3.27 Å) and 1 Sb at 2.74 Å", "Se2": "5 Ag at 2.69 to 2.85 Å and 1 Sb at 2.74 Å"}, "shortest_distances_of_other_pairs_Å": {"Ag–Sb": 3.74}, "lowest_mixture_of_other_formulas": [{"formula": "Ag2Se", "space_group": "P2_12_12_1", "share_of_atoms": 0.571, "formation_energy_eV_per_atom": -0.132, "structure_is_from": "the Materials Project"}, {"formula": "AgSbSe2", "space_group": "C2/c", "share_of_atoms": 0.286, "formation_energy_eV_per_atom": -0.242, "structure_is_by_analogy": true}, {"formula": "AgSe2", "space_group": "Pnnm", "share_of_atoms": 0.143, "formation_energy_eV_per_atom": -0.088, "structure_is_by_analogy": true}], "energy_above_that_mixture_meV_per_atom": 57}, "structure": {"cell": {"a": 7.367, "c": 20.168}, "sites": [["Ag", "3a", 0, 0, 0], ["Ag", "9b", 0.0027, 0.2387, 0.8851], ["Ag", "9b", 0.1019, 0.6718, 0.1258], ["Sb", "3a", 0, 0, 0.6697], ["Se", "9b", 0.0016, 0.6047, 0.9267], ["Se", "9b", 0.0636, 0.3306, 0.7478]], "relaxed_in": "r²SCAN", "before_relaxation": {"source": "a calculated one from the Alexandria database", "space_group": "R3", "cell": {"a": 7.4, "c": 20.552}, "sites": [["Ag", "3a", 0, 0, 0], ["Ag", "9b", 0.0028, 0.2445, 0.8853], ["Ag", "9b", 0.0975, 0.6724, 0.1282], ["Sb", "3a", 0, 0, 0.6715], ["Se", "9b", 0.0028, 0.6083, 0.9279], ["Se", "9b", 0.0645, 0.3334, 0.749]]}}, "notes_on_the_results": {"notes": ["Through its 6 Se, Ag1 shares edges with 6 Ag and 3 Sb, and corners with 12 Ag (Ag–Se–Ag 115 to 170°). Through their 4 Se, Ag2 and Ag3 each share edges with 4 Ag and 1 Sb, and corners with 8 Ag (Ag–Se–Ag 67 to 170°) and 2 Sb. Through its 6 Se, Sb shares edges with 9 Ag, and corners with 12 Ag.", "No lower state came from starting with parallel spins.", "It has no gap, as the valence and conduction bands overlap, by at least 0.26 eV.", "With spin–orbit coupling it has no gap, as the valence and conduction bands overlap by at least 0.20 eV. Without it there is none, as they overlap by at least 0.26 eV. The two overlaps come from different k-points, so a change in them needn't all be the coupling's."]}, "run_times": {"relaxation_and_ground_state": ["The learned potential PET-MAD, first guess at the structure, which DFT may not use (14 atoms): 12 s on 4 vCPUs (AMD EPYC).", "r²SCAN single point, 2 runs (14 atoms): 15 s (100 k-points, light settings) and 21 s (3×3×3 k-mesh, spin-polarised) on 4 vCPUs (AMD EPYC).", "r²SCAN single point, 3 runs (14 atoms): from 14 s (100 k-points, spin-polarised, light settings) to 19 s (324 k-points) on 16 vCPUs (AMD EPYC), summing to 49 s.", "r²SCAN relaxation (14 atoms, 5×5×5 k-mesh, 5 steps): 18 s on 16 vCPUs (AMD EPYC).", "r²SCAN single point with band energies, 2 runs (14 atoms, 162 k-points): 15 s (bands at 25 k-points) and 29 s (bands at 145 k-points) on 16 vCPUs (AMD EPYC).", "r²SCAN single point with density of states (14 atoms, 4×4×4 k-mesh, 8×8×8 k-mesh for the density of states): 20 s on 16 vCPUs (AMD EPYC).", "r²SCAN+SOC single point with density of states (14 atoms, 4×4×4 k-mesh, 8×8×8 k-mesh for the density of states): 68 s on 16 vCPUs (AMD EPYC).", "r²SCAN+SOC single point with band energies (14 atoms, 4×4×4 k-mesh, bands at 10 k-points): 29 s on 16 vCPUs (AMD EPYC).", "Together these used 64 vCPU-minutes."]}}